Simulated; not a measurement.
{"material": "amorphous SiO₂/largely crystalline HfO₂ with an oxide layer of Na", "family": "dipole layers between amorphous silica and largely crystalline hafnia", "design": {"dopant": "Na", "codopant": null, "share": 50}, "added_cations_1e14_per_cm2": {"Na": 7.26}, "method": "Learned potentials made this structure. NEP89 quenched the two films, and PET-MAD relaxed them, and then, with every mass set to 25 u, melted the middle of the stack at 5000 K, held it at 3200 K for 4.5 ps, cooled it to 1400 K in 9 ps and then to 100 K, and relaxed it. r²SCAN at 500 eV (PAW, Γ point, dipole correction) then relaxed it for up to 12 steps, towards 0.12 eV/Å. Atoms tagged 0 stayed where the potentials put them, and those tagged 2 moved as one body. The undoped stacks' and crystalline oxides' values were calculated beforehand in the DFT code, with the same PAW files. A threshold shift is the vacuum step of a blank, which is the same stack with a layer of HfO₂, less this stack's.", "check_against_measurements": "This method missed its check: for six elements, differences between mean shifts were 0.32 V off, where 0.25 was allowed and predicting no change gives 0.44. That supports a large change's direction, and not its size. The other quantities are unchecked. No measured shift was compared for Na.", "limits": "There is no silicon channel, gate metal or fixed charge, and the layer was put at the interface by hand. The potentials have no explicit long-range electrostatics. PET-MAD's energies favour large dipoles more than r²SCAN's do, so it probably exaggerates differences between layers. The slab's free faces can set its gap. The melt's height is fixed by an assumed volume for each oxide, which the added thickness mostly repeats.", "note": "This is one small glass. Its step scatters from glass to glass by 0.6 to 1.2 V, depending on the layer, so only the mean of many is a prediction. A state's shares are as the DFT code divides it among the atoms, and another division would give other shares.", "zero_of_the_shifts": "The blank only adds HfO₂ to HfO₂, which should shift nothing, yet its vacuum step lies 0.26 ± 0.05 V from that of the stack with no layer, for an unknown cause. So the zero of these shifts is unsure by about that much, and those from the blank were mostly more negative than the measured ones.", "threshold_shift_of_all_cells_V": {"mean": -1.595, "standard_error": 0.097, "cells": 127, "mean_from_the_stack_with_no_layer": -1.33}, "r2SCAN": {"vacuum_step_hafnia_less_silica_eV": -0.099, "slab_gap_eV": 3.734, "highest_filled_state_shares": {"O": 0.94, "Si": 0.01, "Hf": 0.04, "Na": 0.01}, "lowest_empty_state_shares": {"O": 0.59, "Si": 0.32, "Hf": 0.0, "Na": 0.08}, "threshold_shift_V": -1.131, "largest_force_left_eV_per_angstrom": 0.075, "dopants": {"Na": {"effective_coordination_number": 4.21, "oxygen_bond_angstrom": 2.386, "share_of_its_oxygens_on_Si": 0.72, "share_of_its_oxygens_on_Hf": 0.4}}, "Si_O_Si_bridges": 42, "oxygens_on_one_Si": 12, "O_O_bonds": 0}, "structure_from_the_learned_potentials": {"cell_angstrom": [10.5, 10.5, 28.0], "elements": "O Si O O Si Si O O O O O Si O Si O Si O O Si O O O O Si Si O Si O Si O Si O O O Si Si O O Si O O O Si O Si O Si Si Si O O O Si Si O O O Si O O O O O O O Si O O O O O O O O O Hf Hf O O O O O O O O Hf O O O O O O O Hf O O O O O O Hf Hf O O O O Hf O Hf Hf O O O Hf Hf O O O O Hf O O O Hf O Hf O O O Hf Hf Hf O Hf O Hf O Hf Hf Hf Hf O O Hf Na Na Na O Na O Na Na Na O Na O", "tags": "100000110010011000101101101111001010101110010001001100001110001000001010212211122222122112221212211112211111122111121221112122222222221111221111111111111111", "positions_angstrom": [[8.409, 9.396, 9.602], [5.124, 1.172, 6.184], [5.323, 3.706, 8.522], [8.865, 1.651, 5.886], [7.66, 2.62, 6.405], [10.136, 1.412, 6.856], [0.316, 9.476, 12.698], [3.637, 0.732, 10.229], [8.237, 4.099, 6.153], [4.528, 6.225, 8.528], [2.204, 5.689, 11.959], [8.641, 9.618, 8.013], [7.549, 8.554, 5.162], [3.532, 1.243, 11.8], [2.715, 2.628, 11.944], [0.167, 6.698, 8.548], [8.772, 8.165, 7.311], [3.753, 8.69, 8.988], [2.918, 10.009, 9.388], [9.89, 0.076, 7.735], [0.652, 1.238, 11.175], [7.575, 1.386, 12.62], [0.75, 8.021, 7.751], [1.622, 5.196, 10.531], [2.078, 6.215, 13.514], [2.434, 0.303, 8.047], [7.193, 8.78, 10.591], [7.722, 7.996, 11.825], [1.049, 2.675, 11.997], [3.009, 4.52, 9.788], [5.025, 7.752, 8.572], [9.002, 6.321, 5.343], [6.377, 1.994, 10.252], [10.246, 2.674, 7.885], [0.276, 8.555, 14.125], [6.013, 2.256, 8.718], [0.659, 7.053, 13.496], [3.163, 4.462, 7.124], [1.252, 10.288, 11.707], [1.894, 5.089, 14.667], [6.276, 10.047, 11.082], [3.552, 1.296, 5.803], [1.809, 5.321, 6.822], [1.446, 8.804, 15.195], [9.44, 5.14, 6.371], [1.423, 5.681, 8.375], [2.34, 0.419, 6.437], [8.324, 3.966, 15.899], [8.935, 7.883, 5.703], [7.305, 10.165, 7.289], [1.673, 9.513, 10.323], [0.269, 10.266, 17.211], [4.047, 4.688, 8.516], [1.264, 8.144, 6.202], [5.156, 1.198, 7.821], [0.493, 4.634, 6.102], [6.215, 7.905, 9.621], [6.422, 1.063, 11.617], [2.643, 0.097, 12.528], [9.471, 5.82, 7.849], [0.996, 1.225, 6.032], [10.416, 8.448, 5.298], [7.944, 2.398, 15.694], [2.024, 6.709, 5.956], [6.22, 2.295, 5.693], [6.49, 9.203, 6.241], [7.465, 2.416, 8.009], [5.609, 8.139, 7.096], [0.398, 6.466, 10.193], [2.268, 9.375, 5.915], [0.712, 3.838, 10.805], [5.518, 10.246, 5.506], [4.332, 5.085, 22.788], [5.468, 5.135, 19.176], [6.816, 10.334, 21.021], [8.291, 3.334, 22.408], [9.306, 7.009, 18.729], [5.426, 8.587, 19.043], [9.63, 4.777, 15.44], [1.567, 3.331, 21.022], [4.334, 8.583, 22.785], [6.814, 3.335, 21.025], [9.539, 3.343, 20.82], [4.335, 1.584, 22.785], [0.631, 3.468, 17.204], [5.702, 5.085, 21.315], [4.292, 10.336, 20.828], [2.464, 6.811, 16.876], [4.88, 6.614, 17.033], [1.567, 6.831, 21.024], [1.892, 1.579, 22.835], [9.586, 1.586, 22.774], [10.422, 6.975, 17.022], [0.453, 5.082, 21.307], [8.346, 1.738, 18.741], [7.146, 8.586, 22.836], [1.891, 5.079, 22.837], [3.1, 1.512, 18.387], [0.323, 2.737, 13.354], [5.604, 1.713, 19.238], [9.815, 3.247, 18.72], [0.456, 8.58, 21.305], [4.288, 6.836, 20.83], [5.515, 0.076, 17.312], [8.169, 4.098, 17.584], [0.277, 1.556, 19.246], [6.308, 5.227, 17.321], [3.261, 9.461, 16.772], [6.714, 8.821, 17.446], [0.457, 1.58, 21.304], [7.147, 1.583, 22.835], [7.603, 6.8, 17.498], [9.271, 8.654, 14.572], [9.421, 10.421, 18.64], [4.098, 3.173, 18.748], [1.892, 8.582, 22.836], [2.777, 8.476, 18.95], [6.816, 6.834, 21.026], [1.569, 10.332, 21.019], [0.922, 5.239, 16.39], [5.849, 8.456, 15.56], [5.422, 3.288, 17.153], [9.585, 5.087, 22.781], [6.816, 1.627, 17.488], [9.587, 8.583, 22.776], [8.292, 6.832, 22.409], [4.287, 3.34, 20.83], [9.539, 6.835, 20.82], [7.145, 5.084, 22.838], [3.037, 3.33, 22.414], [8.293, 10.333, 22.406], [5.704, 1.584, 21.314], [9.542, 10.335, 20.82], [3.039, 10.33, 22.411], [0.18, 8.517, 19.144], [3.922, 7.905, 15.646], [7.953, 10.393, 17.078], [3.716, 6.631, 18.735], [3.039, 6.83, 22.414], [5.705, 8.585, 21.313], [4.004, 10.201, 18.623], [7.02, 4.834, 15.396], [2.904, 4.824, 18.618], [1.35, 8.596, 17.329], [9.288, 1.3, 14.097], [7.266, 9.169, 13.732], [9.152, 2.427, 9.799], [5.005, 1.431, 12.414], [1.566, 1.477, 16.742], [10.339, 5.189, 19.171], [1.691, 2.472, 8.961], [8.447, 6.76, 15.242], [6.269, 2.808, 14.079], [3.376, 7.107, 13.898], [9.651, 7.174, 11.884], [8.202, 8.739, 18.933]]}, "structure_after_r2SCAN": {"cell_angstrom": [10.5, 10.5, 28.0], "elements": "O Si O O Si Si O O O O O Si O Si O Si O O Si O O O O Si Si O Si O Si O Si O O O Si Si O O Si O O O Si O Si O Si Si Si O O O Si Si O O O Si O O O O O O O Si O O O O O O O O O Hf Hf O O O O O O O O Hf O O O O O O O Hf O O O O O O Hf Hf O O O O Hf O Hf Hf O O O Hf Hf O O O O Hf O O O Hf O Hf O O O Hf Hf Hf O Hf O Hf O Hf Hf Hf Hf O O Hf Na Na Na O Na O Na Na Na O Na O", "tags": "100000110010011000101101101111001010101110010001001100001110001000001010212211122222122112221212211112211111122111121221112122222222221111221111111111111111", "positions_angstrom": [[8.418, 9.413, 9.593], [5.124, 1.172, 6.184], [5.323, 3.706, 8.522], [8.865, 1.651, 5.886], [7.66, 2.62, 6.405], [10.136, 1.412, 6.856], [0.032, 9.719, 12.333], [3.696, 0.702, 10.214], [8.237, 4.099, 6.153], [4.528, 6.225, 8.528], [2.172, 5.846, 11.896], [8.641, 9.618, 8.013], [7.549, 8.554, 5.162], [3.542, 1.231, 11.775], [2.782, 2.655, 11.89], [0.167, 6.698, 8.548], [8.772, 8.165, 7.311], [3.753, 8.69, 8.988], [2.937, 10.016, 9.368], [9.89, 0.076, 7.735], [0.713, 1.403, 10.992], [7.625, 1.615, 12.5], [0.75, 8.021, 7.751], [1.609, 5.262, 10.514], [1.912, 6.574, 13.35], [2.434, 0.303, 8.047], [7.279, 8.71, 10.595], [7.84, 7.788, 11.716], [1.112, 2.714, 12.003], [2.996, 4.538, 9.784], [5.025, 7.752, 8.572], [9.002, 6.321, 5.343], [6.324, 1.915, 10.225], [10.246, 2.674, 7.885], [0.026, 8.874, 13.752], [6.013, 2.256, 8.718], [0.44, 7.332, 13.24], [3.163, 4.462, 7.124], [1.177, 10.411, 11.529], [1.788, 5.546, 14.588], [6.451, 9.986, 11.251], [3.552, 1.296, 5.803], [1.809, 5.321, 6.822], [1.254, 9.286, 14.713], [9.44, 5.14, 6.371], [1.423, 5.681, 8.375], [2.34, 0.419, 6.437], [8.086, 4.555, 15.466], [8.935, 7.883, 5.703], [7.305, 10.165, 7.289], [1.639, 9.567, 10.218], [-0.095, 10.944, 16.612], [4.047, 4.688, 8.516], [1.264, 8.144, 6.202], [5.156, 1.198, 7.821], [0.493, 4.634, 6.102], [6.21, 7.951, 9.616], [6.459, 1.064, 11.627], [2.543, 0.134, 12.436], [9.471, 5.82, 7.849], [0.996, 1.225, 6.032], [10.416, 8.448, 5.298], [7.676, 2.987, 15.296], [2.024, 6.709, 5.956], [6.22, 2.295, 5.693], [6.49, 9.203, 6.241], [7.465, 2.416, 8.009], [5.609, 8.139, 7.096], [0.334, 6.471, 10.172], [2.268, 9.375, 5.915], [0.704, 3.935, 10.906], [5.518, 10.246, 5.506], [3.925, 5.735, 22.258], [5.057, 5.789, 18.616], [6.41, 10.984, 20.49], [7.885, 3.985, 21.877], [8.972, 7.658, 18.202], [5.01, 9.146, 18.497], [9.439, 5.292, 15.059], [1.16, 3.981, 20.491], [3.928, 9.233, 22.254], [6.407, 3.986, 20.494], [9.132, 3.993, 20.29], [3.928, 2.234, 22.255], [0.327, 3.963, 16.818], [5.295, 5.735, 20.785], [3.885, 10.986, 20.298], [2.241, 7.597, 16.458], [4.627, 7.324, 16.473], [1.16, 7.481, 20.494], [1.485, 2.229, 22.305], [9.18, 2.236, 22.243], [10.202, 7.574, 16.594], [0.046, 5.732, 20.776], [7.948, 2.344, 18.261], [6.739, 9.236, 22.306], [1.484, 5.729, 22.306], [2.713, 2.221, 17.779], [0.481, 2.591, 13.41], [5.169, 2.357, 18.707], [9.44, 3.843, 18.223], [0.05, 9.23, 20.774], [3.881, 7.487, 20.299], [5.196, 0.695, 16.852], [7.814, 4.73, 17.134], [-0.128, 2.146, 18.745], [5.964, 5.858, 16.753], [2.897, 10.229, 16.284], [6.354, 9.438, 16.927], [0.05, 2.231, 20.773], [6.74, 2.234, 22.304], [7.294, 7.407, 16.987], [9.084, 9.119, 14.33], [9.068, 11.057, 18.092], [3.718, 3.849, 18.185], [1.485, 9.232, 22.305], [2.42, 9.21, 18.478], [6.409, 7.484, 20.495], [1.162, 10.982, 20.488], [0.83, 5.803, 16.332], [5.495, 9.187, 15.032], [5.076, 3.928, 16.621], [9.178, 5.737, 22.25], [6.465, 2.258, 16.982], [9.18, 9.233, 22.246], [7.886, 7.483, 21.878], [3.88, 3.99, 20.3], [9.133, 7.485, 20.289], [6.738, 5.734, 22.308], [2.63, 3.98, 21.884], [7.886, 10.983, 21.875], [5.297, 2.234, 20.783], [9.136, 10.985, 20.289], [2.632, 10.98, 21.881], [-0.199, 9.213, 18.615], [3.565, 8.652, 15.144], [7.612, 11.022, 16.516], [3.456, 7.412, 18.19], [2.632, 7.48, 21.884], [5.298, 9.235, 20.783], [3.635, 10.945, 18.106], [6.797, 5.42, 14.891], [2.498, 5.517, 17.844], [1.021, 9.303, 16.851], [9.08, 1.237, 14.383], [7.08, 9.303, 13.434], [9.172, 2.231, 9.85], [5.014, 1.361, 12.408], [1.28, 2.149, 15.793], [10.049, 5.818, 18.604], [1.659, 2.502, 9.012], [8.345, 7.224, 14.919], [6.174, 3.275, 13.613], [3.15, 7.588, 13.523], [9.366, 6.288, 12.008], [7.838, 9.377, 18.392]]}, "run_times": ["melt and quench of 2 cells with the learned potential PET-MAD, 64 runs (156 atoms): 2,113 to 5,849 s each on 4 vCPUs (AMD EPYC, Intel Xeon).", "r²SCAN relaxation, 127 runs (156 atoms): 108 to 734 s each on 16 vCPUs (AMD EPYC, Intel Xeon).", "HSE06 single point, 4 runs (156 atoms): 373 to 751 s each on 16 vCPUs (AMD EPYC, Intel Xeon)."]}